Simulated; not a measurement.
{"formula": "C6H6N2O2S", "space_group": "P2_1/c", "property": "relaxed structure and formation energy", "method": {"name": "r²SCAN+rVV10", "program": "dft", "known_error": "On molecular and organic crystals with hydrogen in our tests, none with a Hubbard U, it put 14 formation energies 0.1 eV per atom below their measured enthalpies, and made volumes 5% too small, on average. Its competing phases and elements may have used any of our builds. Put on one zero, their energies agreed within 0.13 meV per atom in nine of ten, but about one magnetic run in fifty ended in another state."}, "notes": ["The hull is built from a list of measured and predicted phases of these elements, in the same method. Most of those were relaxed by a learned potential and then loosely by DFT, which in a few left the potential's cell as it was.", "The formation energy leaves out zero-point energy, which matters with so much hydrogen.", "The cohesive energy is relative to free atoms, and not to free molecules.", "An organic compound can lie far above the hull and still keep, since its bonds change only over high barriers.", "The groups are judged by their atoms' distances, and leave out bonds to metals.", "A label such as C1 counts that element's sites, in the structure's order.", "The formation energy is relative to graphite, H₂ molecules, O₂ molecules, N₂ molecules and orthorhombic S₈.", "In a crystal of molecules, the gap in r²SCAN+rVV10 was typically 35 to 45% narrower than by G₀W₀ in our tests."], "values": {"formation_energy_eV_per_atom": -0.249, "energy_above_hull_meV_per_atom": 224, "cohesive_energy_eV_per_atom": 4.88, "band_gap_eV": 3.3, "gap_is_direct": false, "least_direct_gap_eV": 3.31, "density_g_per_cm3": 1.66, "volume_Å3_per_atom": 10.01, "magnetic_order": "none", "covalent_groups_of_non_metals_per_formula_unit": {"C6H6N2O2S": 1}, "dimensions_of_bonding": 0, "is_polar": false, "nearest_neighbours_Å": {"H–O": 1.03, "C–H": 1.08, "C–O": 1.22, "C–N": 1.33, "C–S": 1.75}, "neighbours": {"C1": "2 H at 1.09 Å (106° apart), 1 C at 1.51 Å and 1 S at 1.79 Å (C–C–S 116°)", "C2": "2 O at 1.22 and 1.32 Å (125° apart) and 1 C at 1.51 Å", "C3 and C5": "1 H at 1.08 to 1.09 Å, 1 N at 1.33 to 1.34 Å and 1 C at 1.38 Å (N–C–C 121 to 123°)", "C4": "2 N at 1.33 and 1.34 Å (126° apart) and 1 S at 1.75 Å", "C6": "1 H at 1.08 Å and 2 C at 1.38 Å (C–C–C 117°)", "H1, H2, H3, H5 and H6": "1 C at 1.08 to 1.09 Å", "H4": "1 O at 1.03 Å, facing 1 N at 1.60 Å (O–H···N 170°)", "O1": "1 C at 1.22 Å", "O2": "1 H at 1.03 Å and 1 C at 1.32 Å", "N1 and N2": "2 C at 1.33 to 1.34 Å (116 to 117° apart)", "S": "2 C at 1.75 and 1.79 Å (102° apart)"}, "lowest_mixture_of_other_formulas": [{"formula": "C", "share_of_atoms": 0.328}, {"formula": "NH4CH2O2N", "space_group": "Ibam", "share_of_atoms": 0.277, "formation_energy_eV_per_atom": -0.731, "structure_is_from": "the Materials Project"}, {"formula": "(NH4)2SO4", "space_group": "Pna2_1", "share_of_atoms": 0.252, "formation_energy_eV_per_atom": -0.92, "structure_is_from": "the Materials Project"}, {"formula": "(NH4)2S5", "space_group": "P2_1/c", "share_of_atoms": 0.126, "formation_energy_eV_per_atom": -0.3, "structure_is_from": "the Materials Project"}, {"formula": "N2", "space_group": "P4_2/mnm", "share_of_atoms": 0.017, "formation_energy_eV_per_atom": -0.047, "structure_is_from": "the Materials Project"}], "energy_above_that_mixture_meV_per_atom": 224}, "measured": ["The calculation began from the structure of COD 2228974 (Acta Crystallographica E, 2011, doi:10.1107/S1600536811000651).", "Measured: volume 10.78 Å³/atom (293 K, diffraction)."], "structure": {"cell": {"a": 8.012, "b": 9.707, "c": 9.903, "beta": 117.87}, "sites": [["C", "4e", 0.0104, 0.2055, 0.3308], ["C", "4e", 0.089, 0.7079, 0.8118], ["C", "4e", 0.2561, 0.5097, 0.6013], ["C", "4e", 0.3245, 0.118, 0.3119], ["C", "4e", 0.4282, 0.5236, 0.2107], ["C", "4e", 0.446, 0.5358, 0.6518], ["H", "4e", -0.0352, 0.2371, 0.4144], ["H", "4e", -0.0303, 0.0976, 0.3044], ["H", "4e", 0.1481, 0.5498, 0.4929], ["H", "4e", 0.3454, 0.6734, 0.9737], ["H", "4e", 0.2768, 0.509, 0.1619], ["H", "4e", 0.4944, 0.5976, 0.5864], ["O", "4e", -0.0134, 0.1288, 0.6384], ["O", "4e", 0.2726, 0.731, 0.8755], ["N", "4e", 0.193, 0.067, 0.1803], ["N", "4e", 0.4882, 0.6008, 0.1306], ["S", "4e", 0.2619, 0.2168, 0.4289]], "relaxed_in": "r²SCAN+rVV10", "before_relaxation": {"source": "a measured one from the Crystallography Open Database", "space_group": "P2_1/c", "cell": {"a": 8.262, "b": 10.303, "c": 9.929, "beta": 119.84}, "sites": [["C", "4e", 0.0444, 0.2061, 0.3434], ["C", "4e", 0.0602, 0.7107, 0.7998], ["C", "4e", 0.2635, 0.5039, 0.61], ["C", "4e", 0.3442, 0.1218, 0.3184], ["C", "4e", 0.4234, 0.5323, 0.2084], ["C", "4e", 0.4468, 0.5271, 0.6575], ["H", "4e", 0.0048, 0.2299, 0.4171], ["H", "4e", 0.0094, 0.1162, 0.3146], ["H", "4e", 0.1732, 0.5425, 0.5185], ["H", "4e", 0.2894, 0.7051, 0.9428], ["H", "4e", 0.2972, 0.5197, 0.1739], ["H", "4e", 0.482, 0.581, 0.6013], ["O", "4e", 0.0054, 0.1314, 0.6564], ["O", "4e", 0.2382, 0.7405, 0.8677], ["N", "4e", 0.2074, 0.0715, 0.1883], ["N", "4e", 0.4732, 0.6074, 0.1264], ["S", "4e", 0.2924, 0.218, 0.4377]]}}, "notes_on_the_results": {"notes": ["DFT reaches this structure both by itself and after a learned potential has taken the relaxation's first steps. No distortion of lower symmetry was looked for, except any that an order of spins or orbitals brings, so the crystal may be unstable against one.", "Its volume ends 7% smaller than in the measured structure from which it began. The calculation leaves out thermal and zero-point expansion.", "The strongest bonds, judged by their lengths, form separate C₆H₆O₂N₂S groups, and the shortest contact between those is H–N at 1.60 Å. Between atoms other than H it is O–N at 2.62 Å.", "Another structure of this formula, in space group P-1, made of separate C₆H₆O₂N₂S molecules whose atoms are bonded differently, lies 71 meV per atom above the crystal.", "No moments survive from a start with parallel spins.", "The band gap is indirect, from Γ to a point near k = (0, 0.24, 0). At their nearest, the two edges' k-points lie 0.16 Å⁻¹ apart. The least direct gap lies at Γ. Here k is in the reciprocal axes of the conventional cell."]}, "run_times": {"relaxation_and_ground_state": ["The learned potential PET-MAD, first guess at the structure, which DFT may not use (68 atoms): 36 s on 4 vCPUs (AMD EPYC).", "r²SCAN+rVV10 single point, 2 runs (68 atoms, 16 k-points, spin-polarised): 10 to 12 s each on 16 vCPUs (AMD EPYC).", "r²SCAN+rVV10 relaxation, 5 runs (68 atoms): from 6 s (16 k-points, 2 steps) to 45 s (16 k-points, 18 steps) on 16 vCPUs, summing to 2.2 min.", "r²SCAN+rVV10 single point with band energies, 2 runs (68 atoms, 16 k-points): 15 s (bands at 30 k-points) and 25 s (bands at 69 k-points) on 16 vCPUs (AMD EPYC).", "Together these used 54 vCPU-minutes."]}}